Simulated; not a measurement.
{"material": "amorphous Al₅₆Mg₃₃Ti₁₁ oxide", "family": "amorphous high-κ oxides", "design": {"base": "Al", "second": "Ti", "second_percent": 11, "third": "Mg", "third_percent": 33, "fourth": null, "fourth_percent": 0, "nitrogen": 0}, "nominal_atomic_percent": {"Al": 23.43, "Mg": 13.81, "O": 58.16, "Ti": 4.6}, "method": "The learned potential PET-MAD-S 1.6 cooled 6 melts of about 101 atoms (starting temperature 3000 to 3500 K) at 67 to 76 K/ps, with its pressure corrected to DFT's, to 45% of their starting temperature, and then to 300 K in a few ps. r²SCAN+rVV10 then relaxed each glass's atoms and volume at 0 K. Springs kept the hot anions from pairing. So fast a quench leaves more disorder than a real glass has, and the composition may really crystallise or unmix. VASP then calculated the cells in r²SCAN+rVV10 at one k-point, without spin. A cell counts as relaxed if no force is over 0.15 eV/Å. A learned potential proposes how the ions follow a strain or a field, and directions in which it slides are pinned. That can leave one cell's modulus a fifth too high. The moduli are Voigt's averages, an upper bound. Neighbours are counted within 1.32 times the cation's usual distance to its three nearest anions, and their means are over the cations. The mean bond length averages each kind of bond's median. The formation energy is from the elements' crystals and molecules, whose runs had their own cutoff and k-meshes, with no correction. The electrons' responses are plain r²SCAN's. The spectrum is of independent electrons on a finer mesh, with the empty bands raised by HSE06's shift. Tauc's line is fitted where α is 30,000 to 200,000 per cm, and no gap is given where it ends well below the cells' lowest transitions. The index is at 633 nm, from ε∞ in a finite field, with that spectrum's dispersion.", "check_against_measurements": {"summary": "Against measurements on dense films and bulk glasses of oxides and oxynitrides, this method's mean error, and its root-mean-square error in a change, were: density 1% low and 5% (45 cases); Young's modulus 18% low and 21% (29 cases); index 1% high and 3% (34 cases); dielectric constant κ 3% low and 37% (76 cases); Tauc gap 13% low and 23% (31 cases, and 1 with no value). Over amorphous materials of all sorts, they were 1% high and 2% for 50 bond lengths, and 1% high and 13% for 53 coordination numbers. No formation energy or thermal conductivity was compared.", "properties": {"density": {"bar": "met", "least_change_taken_as_resolved": "12%"}, "Young's modulus": {"bar": "missed, with an error in a change of 21% (23% among films), against a bar of 11% and 64% for predicting no change", "least_change_taken_as_resolved": "26%"}, "refractive index": {"bar": "missed, with an error in a change of 4.1% among films, against a bar of 3.5% and 19% for predicting no change", "least_change_taken_as_resolved": "7%"}, "dielectric constant κ": {"bar": "missed, with an error in a change of 37% (45% among films), against a bar of 15% and 90% for predicting no change", "least_change_taken_as_resolved": "57%"}, "Tauc gap": {"bar": "missed, with an error in a change of 23%, against a bar of 9% and 39% for predicting no change", "least_change_taken_as_resolved": "26%"}, "mean bond length": {"bar": "missed, with an error in a change of 2.7% among films, against a bar of 2% and 22% for predicting no change", "least_change_taken_as_resolved": "4%"}, "mean coordination number": {"bar": "missed, with an error in a change of 13% (15% among films), against a bar of 10% and 69% for predicting no change", "least_change_taken_as_resolved": "17%"}}}, "density_g_per_cm3": {"mean": 3.15, "standard_error": 0.047, "cells": 6}, "youngs_modulus_gpa": {"mean": 130.279, "standard_error": 7.872, "cells": 6}, "refractive_index": {"mean": 1.745, "standard_error": 0.014, "cells": 4}, "static_dielectric_constant": {"mean": 9.936, "standard_error": 0.641, "cells": 4}, "tauc_gap_ev": {"mean": 4.415, "standard_error": 0.074, "cells": 4}, "mean_coordination": {"mean": 4.693, "standard_error": 0.064, "cells": 6}, "mean_bond_length_angstrom": {"mean": 1.893, "standard_error": 0.004, "cells": 6}, "formation_energy_ev_per_atom": {"mean": -3.15, "standard_error": 0.005, "cells": 6}, "reuss_lower_bound_on_youngs_modulus_gpa": 108.622, "neighbours": {"Al": {"O": {"number": 4.345, "median_distance_angstrom": 1.786}}, "Mg": {"O": {"number": 5.107, "median_distance_angstrom": 2.037}}, "O": {"Al": {"number": 1.748, "median_distance_angstrom": 1.786}, "Mg": {"number": 1.215, "median_distance_angstrom": 2.037}, "Ti": {"number": 0.414, "median_distance_angstrom": 1.92}}, "Ti": {"O": {"number": 5.214, "median_distance_angstrom": 1.92}}}, "spectrum": {"note": "Near and below the gap it includes the defect states that so fast a quench leaves.", "photon_energy_ev": [3.4, 3.9, 4.4, 4.9, 5.4, 5.9, 6.4, 6.9, 7.4], "epsilon_2": [0.0, 0.0, 0.0, 0.061, 0.446, 0.818, 1.197, 1.402, 1.623]}, "notes_on_the_results": {"remarks": ["HSE06's highest filled and lowest empty levels at Γ, which may be a defect's, lie 4.71, 4.84, 4.82, 4.50 eV apart in the cells. It puts the six levels on each side of the gap 1.32 eV further apart, on average, than r²SCAN does.", "Tauc's line is fitted to the cells' mean r²SCAN spectrum of independent electrons, raised by that much, where α is 30,000 to 200,000 cm⁻¹. α first reaches 10,000 cm⁻¹ at 4.95 eV and 100,000 cm⁻¹ at 5.80 eV.", "The cells' own indices are 1.779, 1.758, 1.716, 1.729, and those cells' mean density is 3.131 g/cm³."]}, "run_times": ["melt and quench on the learned potential PET-MAD-S 1.6 (with VASP's single points, to correct its pressure), 6 runs (98 to 103 atoms): 5,721 to 6,463 s each on 4 vCPUs (AMD EPYC).", "r²SCAN+rVV10 relaxation in VASP, 6 runs (98 to 103 atoms): 237 to 446 s each on 16 vCPUs (AMD EPYC, Intel Xeon).", "r²SCAN response to a field in VASP, 4 runs (100 to 103 atoms): 736 to 1,555 s each on 16 vCPUs (AMD EPYC).", "r²SCAN+rVV10 force constants in VASP, 4 runs (100 to 103 atoms): 688 to 989 s each on 16 vCPUs (AMD EPYC, Intel Xeon).", "r²SCAN+rVV10 elastic constants in VASP, 6 runs (98 to 103 atoms): 635 to 1,391 s each on 16 vCPUs (AMD EPYC, Intel Xeon).", "HSE06 levels in VASP, 4 runs (100 to 103 atoms): 96 to 158 s each on 16 vCPUs (AMD EPYC, Intel Xeon).", "r²SCAN optical spectrum in VASP, 4 runs (100 to 103 atoms): 288 to 811 s each on 16 vCPUs (AMD EPYC, Intel Xeon)."]}